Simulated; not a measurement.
{"formula": "BaSr3Ca3", "space_group": "R-3", "property": "plasma frequency and Fermi velocity", "method": {"name": "r²SCAN", "program": "The DFT code and BoltzTraP2 26.3.1", "known_error": "In our tests on 28 metals, its plasma frequencies missed the measured ones by 13% in the median and were mostly too high, most of all in the magnets Fe and FeSn, at 1.7 and 2.6 times the measured."}, "notes": ["BoltzTraP2 interpolated the bands from 366 irreducible k-points. The sums over the Fermi surface are at 300 K, without spin–orbit coupling. The plasma frequency is Drude's, unscreened. All electrons are taken to have one mean free path λ, which isn't calculated. Correlations that make electrons heavier are left out.", "These are the figures of the magnetic order that is given, and can change much with that order."], "values": {"plasma_frequency_eV": 0.64, "rms_fermi_velocity_1e5_m_per_s": 1.59, "resistivity_times_mean_free_path_1e-16_ohm_m2": 210, "lowest_plasma_frequency_eV": 0.61, "highest_plasma_frequency_eV": 0.7, "resistivity_times_mean_free_path_along_best_axis_1e-16_ohm_m2": 185, "resistivity_times_mean_free_path_along_worst_axis_1e-16_ohm_m2": 225}, "structure": {"cell": {"a": 11.102, "c": 20.605}, "sites": [["Ba", "6c", 0, 0, 0.2447], ["Sr", "18f", 0.0401, 0.2398, 0.4171], ["Ca", "18f", 0.0476, 0.2331, 0.9197]], "relaxed_in": "r²SCAN", "starting_structure": "a calculated one from the Alexandria database"}, "ground_state": {"method": "r²SCAN", "program": "dft", "energy_above_hull_meV_per_atom": null, "magnetic_order": "antiferromagnetic"}, "notes_on_the_results": {"notes": ["The plasma frequency is 0.61 eV in the ab plane and 0.70 along c, with a root mean square of 0.64. On their own k-mesh, these sums have 0.33 states per eV and atom at the Fermi level.", "The resistivity times λ is 225 × 10⁻¹⁶ Ω m² in the ab plane and 185 along c, with a harmonic mean of 210.", "The remaining notes are on the crystal's structure and ground state.", "Each spin is spread over several atoms or lies between them. The spin density's absolute value adds up to 3.50 μB per formula unit, and the moments within atomic spheres, without their signs, to 0.04. The state that counts as parallel spins has a net moment of 0.68 μB per formula unit, though part of that state's own spin density is opposed, so that its absolute value adds up to 3.79. DFT often gives a metal weak moments that the real one lacks, so this one's may not be real."]}, "run_times": {"this_property": ["r²SCAN single point with band energies, 2 runs (14 atoms, 162 k-points, spin-polarised): 8.1 min (bands at 23 k-points) and 8.2 min (bands at 60 k-points) on 4 vCPUs (Intel Xeon).", "r²SCAN single point with band energies, 5 runs (14 atoms, 162 k-points, spin-polarised): from 4.6 min (bands at 172 k-points) to 12 min (bands at 320 k-points) on 16 vCPUs (Intel Xeon), summing to 42 min.", "BoltzTraP2, band interpolation and Boltzmann transport, 4 runs (14 atoms): from 6 s (20 bands, 23 irreducible k-points) to 11 s (24 bands, 366 irreducible k-points) on 4 vCPUs (AMD EPYC), summing to 29 s.", "Together these used 12 vCPU-hours."]}}